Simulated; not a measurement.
{"formula": "YF3", "space_group": "P6_3/mmc", "property": "Bader charges", "method": {"name": "r²SCAN, with Bader's analysis of the density", "program": "our DFT code", "known_error": "In our tests on over 100 crystals, our DFT code's and VASP's mean charges of an element differed by 0.01 e in the median, and by about 0.3 e at most, in perchlorates, where our DFT code's match a calculation with all the electrons."}, "notes": ["A Bader charge is not an oxidation state: in a salt it's usually smaller, and in an alloy it also counts how the atoms share the space.", "Our own script averages the atoms' charges, and gives any maximum of the density on a bond between two like atoms of a non-metal or metalloid to those atoms.", "The remaining notes are on the crystal's structure and ground state.", "The gap of a halide in r²SCAN is typically 25 to 35% too narrow, by our tests."], "values": {"mean_charges_e": {"Y": 2.45, "F": -0.82}, "mean_basin_volumes_Å3": {"Y": 11.5, "F": 11.5}}, "structure": {"cell": {"a": 3.921, "c": 6.934}, "sites": [["Y", "2c", "1/3", "2/3", 0.25], ["F", "2b", 0, 0, 0.25], ["F", "4f", "1/3", "2/3", 0.5772]], "relaxed_in": "r²SCAN", "starting_structure": "a calculated one from the Open Quantum Materials Database"}, "ground_state": {"method": "r²SCAN", "program": "our DFT code", "energy_above_hull_meV_per_atom": 67, "magnetic_order": "none"}, "notes_on_the_results": {"notes": ["The remaining notes are on the crystal's structure and ground state.", "The crystal lies 67 meV per atom above another structure of this formula, a measured one (COD 4124705) in space group Pnma."]}, "run_times": {"this_property": ["Our DFT code, r²SCAN single point with Bader charges (8 atoms, 600 k-points): 6 s on 4 vCPUs (AMD EPYC)."]}}